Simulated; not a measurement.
{"formula": "AgAlSe2", "space_group": "I-42d", "property": "relaxed structure and ground state", "method": {"name": "B3LYP", "program": "dft", "in_general": "The crystal is relaxed with density functional theory in a plane-wave PAW code, using B3LYP, a hybrid functional that was fitted to molecules, with a fifth of exact exchange, with spin. DFT starts from a learned potential's guess (PET-MAD or PET-OMat) where that lies near the starting structure, and from the starting structure too where the guess goes far. A few collinear magnetic orders are tried wherever a moment survives, and the relaxation keeps the starting symmetry unless such an order lowers it. All this is at 0 K, for perfectly ordered crystals, without zero-point energy, spin–orbit coupling, a Hubbard U or long-range dispersion forces. Here r²SCAN relaxes each crystal first and searches its magnetic orders. B3LYP then relaxes it again on a coarser k-mesh, and its energy is corrected to the usual mesh by the change that r²SCAN shows between the two. In HSE06, where we tested it, that leaves an error of about 2 meV per atom in an insulator, and up to 20 in a metal. Where both functionals give a crystal no moments and a gap of over 0.15 eV, and r²SCAN shows that the coarser mesh displaces its structure, that is corrected in the same way."}, "values": {"volume_Å3_per_atom": 25.94, "density_g_per_cm3": 4.69, "formation_energy_eV_per_atom": -0.884, "band_gap_eV": 2.49, "least_direct_gap_eV": 2.49, "magnetic_order": "none"}, "structure": {"cell": {"a": 6.101, "c": 11.15}, "sites": [["Ag", "4a", 0, 0, 0], ["Al", "4b", 0, 0, 0.5], ["Se", "8d", 0.2929, 0.25, 0.125]], "relaxed_in": "B3LYP", "starting_structure": "a measured one from the Crystallography Open Database", "before_relaxation": {"space_group": "I-42d", "cell": {"a": 5.956, "c": 10.75}, "sites": [["Ag", "4a", 0, 0, 0], ["Al", "4b", 0, 0, 0.5], ["Se", "8d", 0.27, 0.25, 0.125]]}}, "measured": ["Measured at an unlisted temperature: a = 5.956 Å and c = 10.750 Å (Hahn et al., Zeitschrift für anorganische und allgemeine Chemie, 1953; COD 1509160). The relaxed volume is 8.8% larger. In the measured cell, the relaxed fractional coordinates put every atom within 0.14 Å of its measured place."], "notes_on_the_results": {"notes": ["Relaxed AgAlSe₂: space group I-42d, 8 atoms in the primitive cell, 25.94 Å³ per atom, 4.69 g/cm³", "Neighbours: Ag has 4 Se at 2.73 Å [AgSe₄ tetrahedron, angles 105 to 119°]. Al has 4 Se at 2.42 Å [AlSe₄ tetrahedron]. Se has 2 Al at 2.42 Å (117° apart) and 2 Ag at 2.73 Å.", "Formation energy: −0.884 eV per atom, from fcc Ag (space group Fm-3m), fcc Al (space group Fm-3m) and trigonal Se (space group P3_121).", "Magnetism: no moments.", "r²SCAN had relaxed the crystal to 24.61 Å³ per atom.", "Band gap (B3LYP): 2.49 eV, direct, at Γ. On this structure r²SCAN's gap is 1.67 eV, and direct."]}, "run_times": {"this_calculation": ["r²SCAN single point, 4 runs (8 atoms): from 5 s (32 k-points) to 9 s (200 k-points) on 4 vCPUs (AMD EPYC), summing to 29 s.", "r²SCAN relaxation (8 atoms, 75 k-points, 3 steps): 5 s on 4 vCPUs (AMD EPYC).", "B3LYP relaxation (8 atoms, 32 k-points, 5 steps): 29 s on 16 vCPUs (AMD EPYC).", "r²SCAN single point with band energies, 2 runs (8 atoms, 75 k-points): 8 s (bands at 21 k-points) and 10 s (bands at 49 k-points) on 4 vCPUs (AMD EPYC).", "B3LYP single point with band energies (8 atoms, 75 k-points, bands at 3 k-points): 47 s on 16 vCPUs (AMD EPYC).", "Together these used 24 vCPU-minutes."]}}